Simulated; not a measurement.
{"formula": "Co2Si", "space_group": "Pnma", "property": "surface energy and work function", "of": {"face": "(1 0 0)", "termination": "Co, with Co at 0.67 Å and Si at 0.80 Å beneath it as cut"}, "method": {"name": "r²SCAN on a slab", "program": "dft", "known_error": "In our r²SCAN tests on four faces of Fe and Ni, work functions were 0.25 to 1.0 eV too low, and Fe's mean surface energy matched measurement; other magnets' are untested."}, "notes": ["The slab was started in the crystal's magnetic order, and no other was tried at the face.", "The surface stress is rough: in our test on one face of a metal, it went from 0.8 to 1.9 N/m with the mesh and the thickness.", "The moments are sizes, for each element's outermost atoms, however deep those lie. Each is within a sphere whose radius is about 0.4 of its atom's shortest bond, so a change in that bond at the face changes the value by that alone.", "The cut breaks 38.7 Co–Co (2.46 to 2.65 Å) and 31.0 Co–Si (2.31 to 2.58 Å) bonds per nm², for the two new faces together.", "The slab is bare and stoichiometric. A learned potential (PET-OMat) chose its cut and starting positions, from which r²SCAN relaxed it. A reconstruction may have been missed, and no other thickness was tried.", "The remaining notes are on the crystal's structure and ground state.", "r²SCAN puts the magnetic metals Cr, Fe and Co too low in energy beside many of their compounds, so one that has been made can seem unstable, most of all where that element is among its competing phases.", "r²SCAN can give a metal moments that are too large, or that the real one lacks, and can choose the wrong order."], "caution": "The crystal's structure or ground state is in some doubt; see the notes after the results.", "values": {"surface_energy_J_per_m2": 2.34, "work_function_eV": 4.43, "tensile_surface_stress_averaged_over_directions_N_per_m": -0.6, "outer_atoms_move_out_from_slab_middle_A": {"Co": -0.22}, "moment_within_spheres_of_topmost_atoms_μB": {"Co": 1.67}, "their_moment_within_spheres_in_the_crystal_μB": {"Co": 1.08}}, "structure": {"cell": {"a": 4.853, "b": 3.705, "c": 6.966}, "sites": [["Co", "4c", 0.0353, 0.25, 0.2211], ["Co", "4c", 0.1727, 0.25, 0.5633], ["Si", "4c", 0.2009, 0.25, 0.8961]], "relaxed_in": "r²SCAN", "starting_structure": "a measured one from the Crystallography Open Database", "slab": {"atoms": 36, "thickness_A": 14.6, "surface_cell": {"a": 3.71, "b": 6.97, "gamma": 90.0}}}, "ground_state": {"method": "r²SCAN", "program": "dft", "energy_above_hull_meV_per_atom": 4, "magnetic_order": "ferromagnetic"}, "notes_on_the_results": {"notes": ["The remaining notes are on the crystal's structure and ground state.", "Learned potentials relaxed some other structures of this formula and put them higher, and DFT didn't calculate them, so one may still be lower."]}, "run_times": {"this_property": ["The learned potential PET-OMat, first guess at the structure, which DFT may not use (12 atoms): 10 s on 4 vCPUs (Intel Xeon).", "The learned potential PET-OMat, screening and relaxations of candidate slabs, 3 runs (at most 96 atoms): from 46 s (1 face) to 2.2 min (14 faces) on 16 vCPUs (AMD EPYC), summing to 3.9 min.", "r²SCAN relaxation in a fixed cell, 3 runs (spin-polarised, cell with vacuum): from 5.2 min (24 atoms, 80 k-points, 6 steps) to 98 min (72 atoms, 24 k-points, 10 steps) on 16 vCPUs (AMD EPYC), summing to 1.9 h.", "r²SCAN single point, 6 runs (spin-polarised): from 2.0 min (12 atoms, 1,680 k-points) to 28 min (72 atoms, 60 k-points, cell with vacuum) on 16 vCPUs, summing to 49 min.", "Together these used 45 vCPU-hours.", "These runs were for 3 cuts of its faces together."]}}